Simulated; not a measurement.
{"formula": "Sc2MgRh5B2", "space_group": "P4/mbm", "property": "relaxed structure and formation energy", "method": {"name": "r²SCAN", "program": "dft", "known_error": "On alloys and other crystals with few anions or none in our tests, it missed measured formation enthalpies by 0.05 eV per atom and volumes by 1.5% on average. Its competing phases and elements may have used any of our builds. Put on one zero, their energies agreed within 0.13 meV per atom in nine of ten, but about one magnetic run in fifty ended in another state."}, "notes": ["A learned potential took the relaxation's first steps, and DFT finished it. No distortion of lower symmetry was looked for, except any that an order of spins or orbitals brings, so the crystal may be unstable against one.", "The hull is built from a list of measured and predicted phases of these elements, in the same method. Most of those were relaxed by a learned potential and then loosely by DFT, which in a few left the potential's cell as it was.", "In our tests the cohesive energies of 22 transition metals missed by 0.4 eV per atom on average, and a compound carries its elements' errors in proportion.", "The states at the Fermi level are averaged over about 0.1 eV.", "A label such as Rh1 counts that element's sites, in the structure's order.", "The formation energy is relative to hcp Sc (ferromagnetic in r²SCAN, unlike the real metal; the moments lower that metal by about 40 meV per Sc atom), hcp Mg, fcc Rh and α-rhombohedral B.", "Our list of phases has no other structure of this formula, so none was compared."], "values": {"formation_energy_eV_per_atom": -0.871, "energy_above_hull_meV_per_atom": 0, "cohesive_energy_eV_per_atom": 5.81, "band_gap_eV": 0.0, "states_at_fermi_level_per_eV_per_atom": 0.39, "unenhanced_sommerfeld_coefficient_mJ_per_K2_per_mol_of_atoms": 0.93, "density_g_per_cm3": 8.06, "volume_Å3_per_atom": 13.4, "magnetic_order": "none", "dimensions_of_bonding": 3, "is_polar": false, "nearest_neighbours_Å": {"Rh–B": 2.16, "Sc–B": 2.64, "Mg–Rh": 2.66}, "neighbours": {"Sc": "3 B (1 at 2.64 and 2 at 2.87 Å), 10 Rh (2 at 2.79, 4 at 2.85 and 4 at 2.93 Å) and 2 Sc at 3.04 Å", "Mg": "8 Rh at 2.66 Å and 2 Mg at 3.04 Å", "Rh1": "4 B at 2.25 Å, 6 Rh (4 at 2.70 and 2 at 3.04 Å) and 4 Sc at 2.79 Å", "Rh2": "2 B at 2.16 Å (89° apart), 2 Mg at 2.66 Å, 6 Rh at 2.70 to 3.08 Å and 4 Sc (2 at 2.85 and 2 at 2.93 Å)", "B": "6 Rh (4 at 2.16 and 2 at 2.25 Å) and 3 Sc (1 at 2.64 and 2 at 2.87 Å)"}, "shortest_distances_of_other_pairs_Å": {"Sc–Mg": 3.46}, "lowest_mixture_of_other_formulas": [{"formula": "Sc3Rh5B2", "space_group": "P4/mbm", "share_of_atoms": 0.667, "formation_energy_eV_per_atom": -0.943, "structure_is_from": "the Materials Project"}, {"formula": "Mg3Rh5B2", "space_group": "P4/mbm", "share_of_atoms": 0.333, "formation_energy_eV_per_atom": -0.598, "structure_is_from": "the Materials Project"}], "energy_above_that_mixture_meV_per_atom": -43}, "structure": {"cell": {"a": 9.391, "c": 3.039}, "sites": [["Sc", "4g", 0.1761, 0.6761, 0], ["Mg", "2a", 0, 0, 0], ["Rh", "2c", 0, 0.5, 0.5], ["Rh", "8j", 0.0706, 0.221, 0.5], ["B", "4g", 0.3752, 0.8752, 0]], "relaxed_in": "r²SCAN", "before_relaxation": {"source": "a calculated one from the Alexandria database", "space_group": "P4/mbm", "cell": {"a": 9.436, "c": 3.078}, "sites": [["Sc", "4g", 0.1754, 0.6754, 0], ["Mg", "2a", 0, 0, 0], ["Rh", "2c", 0, 0.5, 0.5], ["Rh", "8j", 0.0709, 0.2204, 0.5], ["B", "4g", 0.3755, 0.8755, 0]]}}, "notes_on_the_results": {"notes": ["The relaxed crystal is itself among the listed phases, one from Alexandria.", "No lower state came from starting with parallel or opposed spins. The first, coarse run had moments, which died in the relaxation."]}, "run_times": {"relaxation_and_ground_state": ["The learned potential PET-MAD, first guess at the structure, which DFT may not use (20 atoms): 12 s on 4 vCPUs (AMD EPYC).", "r²SCAN single point, 6 runs (20 atoms): from 17 s (144 k-points, light settings) to 36 s (112 k-points, spin-polarised, light settings) on 4 vCPUs (AMD EPYC), summing to 2.7 min.", "r²SCAN single point, 5 runs: from 10 s (20 atoms, 324 k-points) to 26 s (40 atoms, 72 k-points, spin-polarised, light settings) on 16 vCPUs, summing to 95 s.", "r²SCAN relaxation, 2 runs (20 atoms, 144 k-points, spin-polarised, 4 steps): 24 to 41 s each on 16 vCPUs.", "r²SCAN single point with band energies (20 atoms, 162 k-points, bands at 114 k-points): 10 s on 16 vCPUs (AMD EPYC).", "Together these used 57 vCPU-minutes."]}}